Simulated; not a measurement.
{"formula": "BiNiO3", "space_group": "R3", "property": "magnetic moments under pressure", "method": {"name": "r²SCAN+U (U = 2.4 eV on Ni), from cells of slightly less and more volume with the shape and atoms relaxed, at 0 K", "program": "dft", "known_error": "In our tests of r²SCAN on three strongly magnetic metals, the net moment's fall with pressure was within 12% of the measured one in two of them, but three times too small in YFe₂, and in 29 crystals whose d ln m/d ln V was 1 or more, another meta-GGA found no magnetic order in half, and typically differed by a factor of two in the rest."}, "notes": ["The values leave out spin–orbit coupling.", "The remaining notes are on the crystal's structure and ground state.", "The crystal's structure is within 0.1 Å of space group R3c.", "r²SCAN+U can choose the wrong magnetic order, or give one to a crystal that really has none."], "caution": "Some of these results are doubtful; see the notes after them.", "values": {"log_moment_slope_with_log_volume": null, "hydrostatic_bulk_modulus_GPa": 115}, "structure": {"cell": {"a": 5.478, "c": 13.364}, "sites": [["Bi", "3a", 0, 0, 0], ["Bi", "3a", 0, 0, 0.4988], ["Ni", "3a", 0, 0, 0.2258], ["Ni", "3a", 0, 0, 0.7226], ["O", "9b", 0.1079, 0.7627, 0.7962], ["O", "9b", 0.1117, 0.3565, 0.298]], "relaxed_in": "r²SCAN+U (U = 2.4 eV on Ni)", "starting_structure": "a calculated one from the Materials Project"}, "ground_state": {"method": "r²SCAN+U", "program": "dft", "energy_above_hull_meV_per_atom": 75, "magnetic_order": "ferromagnetic", "kind_of_order_is_decided_in_this_method": false}, "notes_on_the_results": {"notes": ["With 2% less and more volume (steps of 0.02 in ln V), and the shape and atoms relaxed, in the same magnetic order, the pressure changes by +2.52 and −2.09 GPa, which is a bulk modulus of 115 GPa. Each 1% of volume changes a by 0.25% and c by 0.51%.", "The integral of the spin density's size, which is 0.32 μB per atom, changes by −4.70% when squeezed and by +7.90% when stretched. Those make no single slope, as where the spin state changes. The squeezed side alone gives a d ln m/d ln V of 2.35 and the stretched side 3.95, and neither counts as a result.", "The remaining notes are on the crystal's structure and ground state.", "Started from a learned potential's guess instead, DFT relaxes the crystal into another form, with space group R3 and 12.31 Å³ per atom, which is 38 meV per atom lower.", "Another structure of this formula, one from the Materials Project in space group P2_1/m, lies 42 meV per atom below the crystal.", "The Ni ions lie on a symmetry axis and, by a rough count from the net moment, may have their d level partly filled, and no run started from a Jahn–Teller distortion that alternates from ion to ion. So r²SCAN+U could have missed a gap that needs such a distortion, or an order of the orbitals or charges.", "The crystal comes out as a metal with its U, which suits insulators: a U favours moments, and an order of charges or orbitals that would open a gap can be missed."]}, "run_times": {"this_property": ["r²SCAN+U relaxation in a fixed cell, 5 runs (10 atoms, 9×9×9 k-mesh, spin-polarised): from 67 s (5 steps) to 2.0 min (7 steps) on 16 vCPUs (Intel Xeon), summing to 8.1 min."]}}